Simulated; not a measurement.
{"formula": "Li4GdOsO6", "space_group": "C2", "property": "effective masses", "method": {"name": "r²SCAN without spin–orbit coupling or phonons, as the bare bands' conductivity masses, averaged over each edge's carriers at 300 K", "program": "The DFT code and BoltzTraP2 26.3.1"}, "notes": ["A carrier's mass is the harmonic mean over directions.", "The distance to the next band is the least at one k-point, among the states within 0.1 eV of the edge.", "Spin–orbit coupling on its heavy atoms can change the masses markedly.", "The moments are held in their order, which a real crystal may have lost at 300 K. Another order, even of nearly the same energy, can halve or double a heavy mass.", "Values are capped at 50 mₑ. A heavier mass is only rough, and the interpolation's noise can make it far too light.", "The remaining notes are on the crystal's structure and ground state.", "With spin–orbit coupling a gap in r²SCAN is usually too narrow, so it needn't be nearer the real one than the gap without.", "The magnetic orders were compared without spin–orbit coupling, which is strong on Os, and can change which is lowest.", "r²SCAN can choose the wrong magnetic order, or give one to a crystal that really has none."], "caution": "Some of these results are doubtful; see the notes after them.", "structure": {"cell": {"a": 5.332, "b": 9.603, "c": 5.162, "beta": 106.98}, "sites": [["Li", "2a", 0, 0, 0], ["Li", "2a", 0, 0.2711, 0], ["Li", "2a", 0, 0.6744, 0], ["Li", "2b", 0, 0.8041, 0.5], ["Gd", "2b", 0, 0.4706, 0.5], ["Os", "2b", 0, 0.1406, 0.5], ["O", "4c", 0.2062, -0.0065, 0.7357], ["O", "4c", 0.2355, 0.145, 0.2647], ["O", "4c", 0.2229, 0.2864, 0.7349]], "relaxed_in": "r²SCAN", "starting_structure": "a calculated one from the Open Quantum Materials Database"}, "values": {"electron_mass_mₑ": 4.5, "electron_masses_by_direction_mₑ": {"along a": 2.5, "along b": 3.7, "normal to the ab plane": "over 50"}, "electron_density_of_states_mass_mₑ": 8.9, "effective_density_of_conduction_states_at_300_K_per_cm3": 6.7e+20, "distance_to_the_next_conduction_band_of_its_spin_eV": 0.12, "hole_mass_mₑ": 18, "hole_masses_by_direction_mₑ": {"at 7° from a": 13, "along b": 15, "at 7° from the normal to the ab plane": 38}, "hole_density_of_states_mass_mₑ": 25, "effective_density_of_valence_states_at_300_K_per_cm3": 3.1e+21, "distance_to_the_next_valence_band_of_its_spin_eV": 0.0}, "ground_state": {"method": "r²SCAN", "program": "dft", "energy_above_hull_meV_per_atom": 40, "magnetic_order": "antiferromagnetic"}, "notes_on_the_results": {"notes": ["Electrons: 2.51 mₑ along a, 3.70 along b and 1300 normal to the ab plane, with a harmonic mean of 4.48. Their density-of-states mass, with all bands and valleys, is 8.93 mₑ. At the edge's own wavevector, the next band of its spin lies 0.27 eV higher. Among the states within 0.1 eV of the edge, that vertical distance falls to about 0.12 eV.", "The gap of these bands, 1.56 eV, is well under HSE06's, 2.82, so their edges may be other states than the real ones, or have other shapes.", "The magnetic cell is twice as large as the crystal's primitive cell. That folds the bands, so the next band can be the same one, brought from another wavevector.", "The remaining notes are on the crystal's structure and ground state.", "Without a U, the gap in r²SCAN of a compound with moments on an open d shell can be several times too narrow."], "on_the_method": {"known_error": "We have no test on magnets or on bands as narrow as its electrons' and holes', whose masses depend strongly on the functional, and whose real carriers often hop as small polarons."}}, "run_times": {"this_property": ["r²SCAN single point with band energies, 6 runs (24 atoms, 144 k-points, spin-polarised): from 16 s (bands at 9 k-points) to 2.1 min (bands at 289 k-points) on 16 vCPUs, summing to 6.3 min.", "BoltzTraP2, band interpolation and Boltzmann transport (24 atoms, 12 bands, 330 irreducible k-points): 11 s on 4 vCPUs (AMD EPYC).", "Together these used 1.7 vCPU-hours."]}}